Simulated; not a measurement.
{"formula": "CaLa8S12", "space_group": "Cc", "property": "relaxed structure and formation energy", "method": {"name": "r²SCAN", "program": "dft", "known_error": "On compounds other than oxides and halides in our tests, it missed measured formation enthalpies by 0.06 eV per atom and volumes by 1.6% on average. Its competing phases and elements may have used any of our builds. Put on one zero, their energies agreed within 0.13 meV per atom in nine of ten, but about one magnetic run in fifty ended in another state."}, "notes": ["A learned potential took the relaxation's first steps, and DFT finished it. No distortion of lower symmetry was looked for, except any that an order of spins or orbitals brings, so the crystal may be unstable against one.", "The hull is built from a list of measured and predicted phases of these elements, in the same method. Most of those were relaxed by a learned potential and then loosely by DFT, which in a few left the potential's cell as it was.", "The states at the Fermi level are averaged over about 0.1 eV.", "A label such as La1 counts that element's sites, in the structure's order.", "The formation energy is relative to fcc Ca, double hcp La and orthorhombic S₈.", "Our list of phases has no other structure of this formula, so none was compared."], "structure": {"cell": {"a": 12.373, "b": 12.374, "c": 14.491, "beta": 115.31}, "sites": [["Ca", "4a", 0.0007, 0.0609, -0.0003], ["La", "4a", 0.0401, 0.1838, 0.3338], ["La", "4a", 0.0624, 0.1251, 0.7497], ["La", "4a", 0.1684, 0.4392, 0.8326], ["La", "4a", 0.2077, 0.3102, 0.1665], ["La", "4a", 0.2316, 0.3777, 0.5808], ["La", "4a", 0.3294, 0.061, 0.6666], ["La", "4a", 0.3759, 0.186, 0.0005], ["La", "4a", 0.3988, 0.1292, 0.4178], ["S", "4a", 0.0034, 0.4281, 0.3818], ["S", "4a", 0.049, 0.5002, 0.1159], ["S", "4a", 0.0893, 0.1796, 0.5503], ["S", "4a", 0.113, 0.2445, 0.9518], ["S", "4a", 0.1655, 0.0744, 0.2126], ["S", "4a", 0.217, 0.0035, 0.4503], ["S", "4a", 0.2511, 0.3224, 0.3822], ["S", "4a", 0.2799, 0.2503, 0.7853], ["S", "4a", 0.3399, 0.425, 0.0475], ["S", "4a", 0.3798, 0.4967, 0.2846], ["S", "4a", 0.421, 0.1739, 0.2172], ["S", "4a", 0.444, 0.2473, 0.6192]], "relaxed_in": "r²SCAN", "before_relaxation": {"source": "a guess, made by putting other elements into another crystal's structure, and relaxing or resizing it with learned potentials", "space_group": "Cc", "cell": {"a": 12.395, "b": 12.393, "c": 14.497, "beta": 115.24}, "sites": [["Ca", "4a", 0, 0.0622, 0], ["La", "4a", 0.0414, 0.1866, 0.3346], ["La", "4a", 0.0618, 0.1228, 0.7502], ["La", "4a", 0.1691, 0.4375, 0.835], ["La", "4a", 0.2068, 0.3107, 0.1652], ["La", "4a", 0.2325, 0.3764, 0.584], ["La", "4a", 0.3309, 0.0616, 0.6659], ["La", "4a", 0.3763, 0.1861, 0.0004], ["La", "4a", 0.3961, 0.1283, 0.4165], ["S", "4a", 0.0035, 0.428, 0.3827], ["S", "4a", 0.0488, 0.5, 0.1182], ["S", "4a", 0.0888, 0.1795, 0.5501], ["S", "4a", 0.1116, 0.2462, 0.9513], ["S", "4a", 0.1671, 0.0746, 0.2127], ["S", "4a", 0.2168, 0.002, 0.4508], ["S", "4a", 0.2513, 0.323, 0.3816], ["S", "4a", 0.2786, 0.2495, 0.7849], ["S", "4a", 0.3405, 0.4261, 0.0491], ["S", "4a", 0.3815, 0.4987, 0.2868], ["S", "4a", 0.4208, 0.1764, 0.2164], ["S", "4a", 0.4439, 0.2483, 0.6186]]}}, "values": {"formation_energy_eV_per_atom": -2.472, "energy_above_hull_meV_per_atom": 24, "cohesive_energy_eV_per_atom": 5.76, "band_gap_eV": 0.0, "states_at_fermi_level_per_eV_per_atom": 0.69, "unenhanced_sommerfeld_coefficient_mJ_per_K2_per_mol_of_atoms": 1.62, "density_g_per_cm3": 5.09, "volume_Å3_per_atom": 23.88, "magnetic_order": "none", "dimensions_of_bonding": 3, "is_polar": true, "nearest_neighbours_Å": {"Ca–S": 2.89, "La–S": 2.92}, "neighbours": {"Ca": "8 S at 2.89 to 3.19 Å", "La1, La2, La3, La4, La5, La6, La7 and La8": "8 S at 2.92 to 3.21 Å", "S1, S2, S8 and S11": "6 La at 2.93 to 3.19 Å", "S3, S6, S7 and S12": "5 La at 2.92 to 3.14 Å and 1 Ca at 3.15 to 3.19 Å", "S4, S5, S9 and S10": "1 Ca at 2.89 to 2.91 Å and 5 La at 2.92 to 3.21 Å"}, "lowest_mixture_of_other_formulas": [{"formula": "La2S3", "space_group": "Pnma", "share_of_atoms": 0.714, "formation_energy_eV_per_atom": -2.517, "structure_is_from": "the Materials Project"}, {"formula": "LaS", "space_group": "Fm-3m", "share_of_atoms": 0.191, "formation_energy_eV_per_atom": -2.435, "structure_is_from": "the Materials Project"}, {"formula": "CaS", "space_group": "Fm-3m", "share_of_atoms": 0.095, "formation_energy_eV_per_atom": -2.461, "structure_is_from": "the Materials Project"}], "energy_above_that_mixture_meV_per_atom": 24}, "notes_on_the_results": {"notes": ["Through its 8 S, Ca shares faces with 8 La, edges with 4 La, and corners with 8 La. Through its 8 S, each La shares faces with 0 to 2 Ca and 6 to 8 La, edges with 0 to 2 Ca and 2 to 4 La, and corners with 0 to 2 Ca and 6 to 8 La.", "The relaxed crystal is itself among the listed phases, one built by analogy with a form of CaLa₈Se₁₂.", "No lower state came from starting with parallel or opposed spins.", "Its Fermi level lies about 0.4 eV above a gap of about 2.4 eV, with 4 electrons between them for every 42 atoms."]}, "run_times": {"relaxation_and_ground_state": ["The learned potential PET-MAD, first guess at the structure, which DFT may not use (42 atoms): 15 s on 4 vCPUs (AMD EPYC).", "r²SCAN single point, 17 runs: from 24 s (42 atoms, 9 k-points, spin-polarised) to 87 s (84 atoms, 24 k-points, spin-polarised, light settings) on 16 vCPUs (AMD EPYC), summing to 16 min.", "r²SCAN relaxation (42 atoms, 36 k-points, 5 steps): 65 s on 16 vCPUs (AMD EPYC).", "r²SCAN single point with band energies (42 atoms, 48 k-points, bands at 106 k-points): 2.9 min on 16 vCPUs (AMD EPYC).", "Together these used 5.3 vCPU-hours."]}}